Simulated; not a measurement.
{"formula": "TiIr2Al8", "space_group": "Immm", "property": "Bader charges", "method": {"name": "r²SCAN, with Bader's analysis of the density", "program": "our DFT code", "known_error": "In our tests on over 100 crystals, our DFT code's and VASP's mean charges of an element differed by 0.01 e in the median, and by about 0.3 e at most, in perchlorates, where our DFT code's match a calculation with all the electrons."}, "notes": ["Sites are numbered by element in the order of the structure's list, and are given only where an element's atoms differ by 0.05 e or more.", "A Bader charge is not an oxidation state: in a salt it's usually smaller, and in an alloy it also counts how the atoms share the space.", "Our own script averages the atoms' charges, and gives any maximum of the density on a bond between two like atoms of a non-metal or metalloid to those atoms.", "Electrons between the atoms, as in an electride, count as an atom's unless the density has a maximum there.", "The values leave out spin–orbit coupling."], "values": {"mean_charges_e": {"Ti": 0.77, "Ir": -4.9, "Al": 1.13}, "charges_of_unlike_sites_e": {"Al1": 1.09, "Al2": 0.92, "Al3": 1.25}, "mean_basin_volumes_Å3": {"Ti": 12.4, "Ir": 36.9, "Al": 10.3}}, "structure": {"cell": {"a": 3.929, "b": 7.545, "c": 11.377}, "sites": [["Ti", "2a", 0, 0, 0], ["Ir", "4i", 0, 0, 0.3007], ["Al", "4h", 0, 0.1906, 0.5], ["Al", "4j", 0.5, 0, 0.1572], ["Al", "8l", 0, 0.2754, 0.1595]], "relaxed_in": "r²SCAN", "starting_structure": "a calculated one from the Alexandria database"}, "ground_state": {"method": "r²SCAN", "program": "our DFT code", "energy_above_hull_meV_per_atom": 24, "magnetic_order": "none"}, "run_times": {"this_property": ["Our DFT code, r²SCAN single point with Bader charges (11 atoms, 540 k-points): 54 s on 4 vCPUs (AMD EPYC)."]}}